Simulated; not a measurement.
{"material": "SrMgPt", "space_group": "Pnma (62)", "method": "Plane-wave PAW DFT in our DFT code, on a perfect, fully ordered crystal, which may really be disordered, or stable only at another pressure or temperature. The main method, r²SCAN, relaxed it at 0 K within its space group, and searched its primitive cell for a lower electronic or magnetic state. Its Fermi surface is in r²SCAN, PBEsol, LAK (the meta-GGA of Lebeda, Aschebrock and Kümmel), HSE06 and r²SCAN with spin–orbit coupling, all from that structure and any moments, with no further search. Spin–orbit coupling is left out unless it's named. The interpolated bands were cut into sheets at a row of energies, for a thermal mean at 295 K, and Chambers's formula was summed over the electrons' semiclassical orbits on them, without magnetic breakdown. Except in any section on phonons, the scattering isn't calculated. Every state is assumed to have either the same mean free path λ or the same relaxation time, whose size then cancels from the weak-field Hall coefficient. In r²SCAN, PBEsol, LAK, HSE06 and r²SCAN with spin–orbit coupling the sheets are the program's coarser ones, since the run with the usual ones failed. The Hall tensors for assumed scattering in r²SCAN, PBEsol, LAK, HSE06 and r²SCAN with spin–orbit coupling, at 295 K, and any bands' parts of them, come instead from further runs, in which our own code summed the weak-field limit of Chambers's formula over the sheets' triangles, with no orbits. Those sheets were cut at the usual accuracy, though in PBEsol and HSE06 without the program's optional refinement.", "definitions": "The Hall tensor R is that of E = (R B) × J, and is negative for electrons. Its mean is a third of its trace. The Hall density is 1/|eR|, from that mean, and counts the carriers only for a single round pocket. ρλ is the resistivity times an equal path, and its mean is that of the mean conductivity. The Hall mobility is the size of the mean R over the mean resistivity, so in an anisotropic metal it mixes directions. It's left out where the anisotropy is extreme, or puts it above the mobility for every choice of axes. The ballistic conductance is per area of the named plane. x lies along a, y in the plane of a and b, and z at right angles to both.", "tests": "Our tests, as shares of a Hall tensor's largest component (or of 0.5e-10 m³/C, if that is more), for assumed scattering: in the main method, finer meshes and sheets moved about 4,000 metals' tensors at 0 K by a median 0.3%, about one in 100 by over 10%, and the worst by 56%. Our own sum over the triangles stands in for the orbits where the usual sheets failed, where ρλ differs over tenfold between directions, or where the tensors at 0 and 295 K lie very far apart. In PBEsol, VASP with BoltzTraP2 repeated 131 cells of up to 8 atoms within a median 2.5% for equal paths and 5% for equal times, though a tenth were over about 20% off, and the worst 73%. The finer settings moved the mean transverse magnetoresistance at 100 T nm by a median 0.3% of itself and up to 20%, where it's over 0.001%. HSE06's k-mesh is twice as coarse as the others', and neither it nor the phonons' meshes were tested.", "lab_check": "Our Hall coefficients missed their lab check, which was fixed beforehand for equal paths. In 15 nonmagnetic compounds at room temperature, two of them silicides and none an aluminide, the main method's differed from the measured ones by a median 59%, with one sign wrong, and 5 of 14 elements' signs were wrong too. For equal times the compounds' differed by 57%, with no sign wrong. With the phonons' own scattering they differed by 39%, with no sign wrong, in the 14 that gave a value. Most of the measurements are of films or were read off figures, and three doubtful ones were left out. Other studies of three of our worst misses, which we looked for only afterwards, differ from those used by up to tenfold and lie nearer to ours, so these figures may overstate our errors up to twofold.", "series": ["Crystals in Pnma with 4 Pt, 4 Sr and 4 X in the primitive cell: Hall coefficients"], "doubts": ["Some of these results are doubtful; see the notes after them."], "with_the_phonons'_scattering": "Its phonons weren't calculated, so its stability is unchecked too.", "Hall_coefficient_at_295_K_for_assumed_scattering_1e-10_m3_C": {"r²SCAN": {"equal_mean_free_paths": {"field along a": -2.38, "field along b": 1.08, "field along c": -3.05, "mean": -1.45}, "equal_relaxation_times": {"field along a": -0.442, "field along b": 4.93, "field along c": -0.551, "mean": 1.31}}, "PBEsol": {"equal_mean_free_paths": {"field along a": -2.98, "field along b": 1.06, "field along c": -3.06, "mean": -1.66}, "equal_relaxation_times": {"field along a": -1.09, "field along b": 4.93, "field along c": -0.716, "mean": 1.04}}, "LAK": {"equal_mean_free_paths": {"field along a": -2.02, "field along b": 0.963, "field along c": -3.1, "mean": -1.39}, "equal_relaxation_times": {"field along a": -0.214, "field along b": 4.68, "field along c": -0.625, "mean": 1.28}}, "HSE06": {"equal_mean_free_paths": {"field along a": -2.22, "field along b": 1.42, "field along c": -3.04, "mean": -1.28}, "equal_relaxation_times": {"field along a": -1.33, "field along b": 4.09, "field along c": -0.906, "mean": 0.619}}, "r²SCAN with spin–orbit coupling": {"equal_mean_free_paths": {"field along a": -3.05, "field along b": 3.33, "field along c": -0.569, "mean": -0.094}, "equal_relaxation_times": {"field along a": -0.177, "field along b": 7.48, "field along c": 2.05, "mean": 3.12}}}, "its_mean_for_equal_paths": {"sign": "All 5 methods with a value have it negative, though they share that assumption.", "range_across_methods_1e-10_m3_C": 1.57, "as_percent_of_their_mean_size": 130.0, "equal_times_give_the_opposite_sign_in": ["r²SCAN", "PBEsol", "LAK", "HSE06", "r²SCAN with spin–orbit coupling"]}, "by_band_in_r²SCAN_for_equal_paths": {"about": "The bands near the Fermi level, upwards in energy, but for those with next to no part. Two that a screw axis sticks together on a face of the zone count as one.", "bands": [{"percent_of_the_conductivity": 46.6, "part_of_the_mean_Hall_coefficient_1e-10_m3_C": 6.26}, {"percent_of_the_conductivity": 53.3, "part_of_the_mean_Hall_coefficient_1e-10_m3_C": -7.65}, {"percent_of_the_conductivity": 0.1, "part_of_the_mean_Hall_coefficient_1e-10_m3_C": -0.062}]}, "magnetoresistance": {"about": "The rise of the resistivity in a field, in % and to no finer than 0.001, for equal paths. It depends only on the field times the path. A mean is over fields and currents along x, y and z. These values have no lab check.", "transverse_mean": {"r²SCAN": {"100 T nm": 2.3, "1000 T nm": 51.0}, "PBEsol": {"100 T nm": 2.3, "1000 T nm": 51.0}, "LAK": {"100 T nm": 2.3, "1000 T nm": 51.0}, "HSE06": {"100 T nm": 2.5, "1000 T nm": 53.0}, "r²SCAN with spin–orbit coupling": {"100 T nm": 3.3, "1000 T nm": 71.0}}, "longitudinal_mean": {"r²SCAN": {"100 T nm": 0.87, "1000 T nm": 12.0}, "PBEsol": {"100 T nm": 0.86, "1000 T nm": 12.0}, "LAK": {"100 T nm": 0.88, "1000 T nm": 12.0}, "HSE06": {"100 T nm": 0.93, "1000 T nm": 13.0}, "r²SCAN with spin–orbit coupling": {"100 T nm": 0.62, "1000 T nm": 10.0}}, "in_r²SCAN_at_100_T_nm": {"field along x": {"current along x": 1.1, "current along y": 2.3, "current along z": 2.7}, "field along y": {"current along x": 2.0, "current along y": 0.62, "current along z": 3.1}, "field along z": {"current along x": 1.7, "current along y": 2.0, "current along z": 0.94}}}, "Fermi_surface": {"r²SCAN": {"rho_lambda_1e-16_ohm_m2": {"along a": 25.4, "along b": 19.1, "along c": 25.8, "mean": 23.0}, "mean_speed_1e5_m_s": 6.72, "ballistic_conductance_1e15_S_m2": {"(001)": 0.297, "(100)": 0.286, "(010)": 0.34, "(110)": 0.355, "(101)": 0.287, "(011)": 0.343, "(111)": 0.352}}, "PBEsol": {"rho_lambda_1e-16_ohm_m2": {"along a": 25.6, "along b": 19.1, "along c": 26.0, "mean": 23.1}, "mean_speed_1e5_m_s": 6.44, "ballistic_conductance_1e15_S_m2": {"(001)": 0.295, "(100)": 0.285, "(010)": 0.341, "(110)": 0.354, "(101)": 0.286, "(011)": 0.343, "(111)": 0.35}}, "LAK": {"rho_lambda_1e-16_ohm_m2": {"along a": 25.4, "along b": 19.2, "along c": 25.6, "mean": 23.0}, "mean_speed_1e5_m_s": 6.78, "ballistic_conductance_1e15_S_m2": {"(001)": 0.299, "(100)": 0.286, "(010)": 0.339, "(110)": 0.355, "(101)": 0.288, "(011)": 0.342, "(111)": 0.352}}, "HSE06": {"rho_lambda_1e-16_ohm_m2": {"along a": 24.2, "along b": 18.5, "along c": 25.1, "mean": 22.2}, "mean_speed_1e5_m_s": 7.57, "ballistic_conductance_1e15_S_m2": {"(001)": 0.305, "(100)": 0.3, "(010)": 0.351, "(110)": 0.369, "(101)": 0.299, "(011)": 0.354, "(111)": 0.365}}, "r²SCAN with spin–orbit coupling": {"rho_lambda_1e-16_ohm_m2": {"along a": 28.5, "along b": 22.9, "along c": 27.1, "mean": 25.9}, "mean_speed_1e5_m_s": 6.1, "ballistic_conductance_1e15_S_m2": {"(001)": 0.274, "(100)": 0.255, "(010)": 0.29, "(110)": 0.307, "(101)": 0.263, "(011)": 0.296, "(111)": 0.306}}}, "at_0_K": {"Hall_coefficient_1e-10_m3_C": {"r²SCAN": {"equal_mean_free_paths": {"field along a": -2.71, "field along b": 2.18, "field along c": -3.02, "mean": -1.18}, "equal_relaxation_times": {"field along a": -0.19, "field along b": 5.46, "field along c": -0.408, "mean": 1.62}}}, "largest_change_of_a_component_with_finer_meshes_and_sheets_in_r²SCAN": {"equal_mean_free_paths": {"1e-10_m3_C": 0.009, "percent_of_the_largest_component": 0.3}, "equal_relaxation_times": {"1e-10_m3_C": 0.017, "percent_of_the_largest_component": 0.3}}}, "copper_calculated_likewise": {"Hall_coefficient_at_295_K_1e-10_m3_C": {"with_the_phonons'_scattering": {"r²SCAN": -0.399, "PBEsol": -0.389, "RPBE": -0.477}, "equal_mean_free_paths": {"r²SCAN": -0.357, "PBEsol": -0.358, "LAK": -0.35, "HSE06": -0.375}, "equal_relaxation_times": {"r²SCAN": -0.452, "PBEsol": -0.453, "LAK": -0.444, "HSE06": -0.472}}, "transverse_magnetoresistance_at_100_T_nm_percent": {"r²SCAN": 0.027, "PBEsol": 0.027, "LAK": 0.027, "HSE06": 0.028}}, "structure_in_r²SCAN": {"conventional_cell": {"lengths_A": [7.5766, 4.4196, 8.6071], "angles_deg": [90.0, 90.0, 90.0]}, "primitive_vectors_A": [[7.5766, 0.0, 0.0], [0.0, 4.4196, 0.0], [0.0, 0.0, 8.6071]], "fractional_sites": [["Sr", 0.0279, 0.25, 0.1775], ["Sr", 0.4721, 0.75, 0.6775], ["Sr", 0.9721, 0.75, 0.8225], ["Sr", 0.5279, 0.25, 0.3225], ["Mg", 0.1363, 0.25, 0.5615], ["Mg", 0.3637, 0.75, 0.0615], ["Mg", 0.8637, 0.75, 0.4385], ["Mg", 0.6363, 0.25, 0.9385], ["Pt", 0.2804, 0.25, 0.8825], ["Pt", 0.2196, 0.75, 0.3825], ["Pt", 0.7196, 0.75, 0.1175], ["Pt", 0.7804, 0.25, 0.6175]]}, "notes_on_the_results": {"doubts": ["The mean Hall coefficient's sign depends on the scattering: r²SCAN's for equal paths is the opposite of that for equal times, and so may be wrong.", "In r²SCAN its bands' parts of the mean Hall coefficient for equal paths nearly cancel, so unequal scattering could change even its sign."]}, "run_times": ["r²SCAN relaxation of the crystal, with a search for lower electronic states, in our DFT code (12 atoms): 280 s on 32 vCPUs (AMD EPYC).", "r²SCAN Fermi sheets at 295 K, with their orbits in a magnetic field, in our DFT code, in which at least one calculation stopped for want of memory: 107 s on 16 vCPUs (AMD EPYC).", "r²SCAN Fermi sheets at 295 K, with their orbits in a magnetic field, in our DFT code (12 atoms): 108 s on 16 vCPUs (Intel Xeon).", "r²SCAN Fermi sheets at 0 K, with their orbits in a magnetic field, in our DFT code, 2 runs (12 atoms): 105 s each on 16 vCPUs (Intel Xeon).", "PBEsol Fermi sheets at 295 K, with their orbits in a magnetic field, in our DFT code, in which at least one calculation stopped for want of memory: 200 s on 16 vCPUs (Intel Xeon).", "PBEsol Fermi sheets at 295 K, with their orbits in a magnetic field, in our DFT code (12 atoms): 64 s on 16 vCPUs (Intel Xeon).", "LAK Fermi sheets at 295 K, with their orbits in a magnetic field, in our DFT code, in which at least one calculation stopped for want of memory: 216 s on 16 vCPUs (Intel Xeon).", "LAK Fermi sheets at 295 K, with their orbits in a magnetic field, in our DFT code (12 atoms): 69 s on 16 vCPUs (AMD EPYC).", "HSE06 Fermi sheets at 295 K, with their orbits in a magnetic field, in our DFT code, in which at least one calculation stopped for want of memory: 101 s on 16 vCPUs (AMD EPYC).", "HSE06 Fermi sheets at 295 K, with their orbits in a magnetic field, in our DFT code (12 atoms): 154 s on 16 vCPUs (Intel Xeon).", "r²SCAN with spin–orbit coupling Fermi sheets at 295 K, with their orbits in a magnetic field, in our DFT code, in which at least one calculation stopped for want of memory: 238 s on 16 vCPUs (AMD EPYC).", "r²SCAN with spin–orbit coupling Fermi sheets at 295 K, with their orbits in a magnetic field, in our DFT code (12 atoms): 122 s on 16 vCPUs (AMD EPYC).", "r²SCAN Fermi sheets at 295 K, for the sum over their triangles, in our DFT code (12 atoms): 455 s on 16 vCPUs (Intel Xeon).", "PBEsol Fermi sheets at 295 K, for the sum over their triangles, in our DFT code (12 atoms): 81 s on 16 vCPUs (AMD EPYC).", "LAK Fermi sheets at 295 K, for the sum over their triangles, in our DFT code, 2 runs (12 atoms): 65 to 493 s each on 16 vCPUs (AMD EPYC, Intel Xeon).", "HSE06 Fermi sheets at 295 K, for the sum over their triangles, in our DFT code (12 atoms): 191 s on 16 vCPUs (Intel Xeon).", "r²SCAN with spin–orbit coupling Fermi sheets at 295 K, for the sum over their triangles, in our DFT code, 2 runs (12 atoms): 320 to 1,246 s each on 16 vCPUs (Intel Xeon)."]}